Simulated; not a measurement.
{"material": "amorphous SiO₂/largely crystalline HfO₂ with an oxide layer of Pm, at 10.9×10¹⁴ cations/cm²", "family": "thinner and thicker dipole layers between amorphous silica and largely crystalline hafnia", "design": {"dopant": "Pm", "codopant": null, "share": 50, "cations": 12}, "added_cations_1e14_per_cm2": {"Pm": 10.88}, "method": "Learned potentials made this structure. NEP89 quenched the two films, and PET-MAD relaxed them, and then, with every mass set to 25 u, melted the middle of the stack at 5000 K, held it at 3200 K for 4.5 ps, cooled it to 1400 K in 9 ps and then to 100 K, and relaxed it. r²SCAN in our DFT code at 500 eV (PAW, Γ point, dipole correction) then relaxed it for up to 12 steps, towards 0.12 eV/Å. Atoms tagged 0 stayed where the potentials put them, and those tagged 2 moved as one body. The undoped stacks' and crystalline oxides' values were calculated beforehand in our DFT code, with the same PAW files. A threshold shift is the vacuum step of a blank, which is the same stack with a layer of HfO₂, less this stack's. The learned potential is poor for open 4f shells, so it melted La in place of Pm, and only the DFT relaxation tells the two apart. There Pm is trivalent, with its 4f electrons held in the core, so their levels are left out of the gap. The blank's layer has as many cations as this one. What HSE06 adds to the blank is taken from a blank with eight. No cell was tested for whether bonds still join the silica to the hafnia.", "check_against_measurements": "At this dose the method failed its check. With La, Al and Y, mean shifts from the blank were 0.37 V off, where predicting no shift gives 0.29, though the three came out in the measured order. From the stack with no layer, which wasn't the check's zero, they were 0.20 V off. The measured values were interpolated or scaled from other doses, and the other elements and quantities are unchecked at this one. No measured shift was compared for Pm.", "limits": "There is no silicon channel, gate metal or fixed charge, and the layer was put at the interface by hand. The potentials have no explicit long-range electrostatics. PET-MAD's energies favour large dipoles more than r²SCAN's do, so it probably exaggerates differences between layers. The slab's free faces can set its gap. The melt's height is fixed by an assumed volume for each oxide, which the added thickness mostly repeats.", "note": "This is one small glass. Its step scatters from glass to glass by 0.6 to 1.2 V, depending on the layer, so only the mean of many is a prediction. A state's shares are as our DFT code divides it among the atoms, and another division would give other shares.", "caution": "Some of these results are doubtful; see the notes after them.", "zero_of_the_shifts": "The blank only adds HfO₂ to HfO₂, which should shift nothing, yet its vacuum step lies 0.41 ± 0.05 V from that of the stack with no layer, for an unknown cause. So the zero of these shifts is unsure by about that much, and those from the blank were mostly more negative than the measured ones.", "threshold_shift_of_all_cells_V": {"mean": -0.833, "standard_error": 0.078, "cells": 128, "mean_from_the_stack_with_no_layer": -0.423}, "r2SCAN": {"vacuum_step_hafnia_less_silica_eV": 0.07, "slab_gap_eV": 3.619, "highest_filled_state_shares": {"Si": 0.01, "O": 0.94, "Hf": 0.01, "Pm": 0.03}, "lowest_empty_state_shares": {"Si": 0.28, "O": 0.62, "Hf": 0.01, "Pm": 0.09}, "threshold_shift_V": -1.983, "largest_force_left_eV_per_angstrom": 0.085, "dopants": {"Pm": {"effective_coordination_number": 5.53, "oxygen_bond_angstrom": 2.375, "share_of_its_oxygens_on_Si": 0.3, "share_of_its_oxygens_on_Hf": 0.72}}, "Si_O_Si_bridges": 40, "oxygens_on_one_Si": 16, "O_O_bonds": 0}, "structure_from_the_learned_potentials": {"cell_angstrom": [10.5, 10.5, 31.0], "elements": "Si O Si O O O O O O Si O O O O Si Si O Si O Si O O O O Si O Si Si O O Si O O Si Si Si O O O Si O Si O O O Si Si Si Si O O O O O O O O O O O Si Si O O Si O O Si O O O O O O O Hf Hf O O Hf O O O Hf O O Hf O Hf O O Hf O Hf O O Hf Hf O O Hf O O Hf O O O O Hf Hf Hf O O O O O Hf O Hf O O O O O O O O Hf Hf O O O Hf Hf Hf O O O O O O Hf Hf O O O O O O Pm Pm Pm O Pm Pm O O O O O O Pm O Pm O Pm O Pm Pm O Pm Pm O O", "tags": "000101000011010100011110011110011111011001010010000110010001110111100011112121111121212121212111112212112121222211122122222112111221221212221222111111111111111111111111111111", "positions_angstrom": [[9.522, 5.212, 6.497], [1.116, 10.161, 7.707], [8.882, 2.516, 6.49], [1.595, 8.472, 9.744], [2.77, 6.05, 5.664], [1.367, 0.435, 17.684], [8.828, 3.955, 5.713], [6.67, 3.954, 9.063], [2.35, 8.626, 5.782], [1.227, 9.735, 6.118], [10.22, 1.708, 13.196], [6.446, 7.7, 18.875], [7.623, 1.512, 6.223], [4.225, 8.416, 10.075], [9.323, 7.994, 6.436], [3.338, 4.451, 9.278], [2.025, 3.406, 5.402], [4.542, 7.228, 8.947], [2.175, 1.933, 7.453], [2.826, 9.334, 10.328], [8.424, 1.048, 10.748], [0.193, 1.209, 9.402], [10.166, 1.04, 15.735], [5.944, 7.46, 8.129], [6.15, 8.318, 6.749], [2.756, 9.644, 11.896], [1.674, 4.141, 17.042], [0.032, 8.113, 9.421], [2.805, 0.328, 9.595], [8.635, 5.38, 7.864], [1.447, 2.0, 5.995], [3.662, 6.304, 14.356], [6.103, 2.042, 10.979], [0.391, 5.428, 13.732], [9.297, 5.833, 11.022], [0.18, 1.399, 17.223], [1.71, 0.561, 5.274], [4.275, 3.158, 9.543], [3.952, 10.099, 14.125], [3.375, 7.465, 6.233], [9.518, 6.581, 5.654], [7.087, 0.981, 11.809], [7.717, 8.217, 6.329], [4.332, 5.789, 9.642], [3.365, 7.484, 7.858], [2.111, 4.739, 6.378], [10.337, 0.448, 14.19], [8.258, 4.146, 8.84], [6.875, 0.624, 7.389], [3.033, 4.495, 7.674], [9.944, 7.774, 7.943], [7.22, 1.646, 13.293], [4.762, 8.024, 16.185], [5.924, 9.937, 6.841], [8.842, 2.826, 8.088], [9.655, 9.346, 9.989], [4.935, 7.755, 5.777], [0.576, 4.932, 6.876], [10.242, 9.147, 5.748], [10.337, 6.738, 10.209], [9.172, 0.31, 9.52], [5.783, 2.645, 9.524], [5.98, 1.523, 8.381], [10.111, 5.201, 12.256], [2.792, 0.23, 13.188], [9.026, 4.39, 10.238], [1.576, 4.377, 13.427], [1.67, 0.915, 8.605], [10.326, 1.927, 6.118], [8.086, 10.448, 8.234], [2.097, 4.28, 10.244], [0.576, 2.98, 17.321], [0.207, 8.799, 19.168], [1.906, 6.284, 21.967], [1.528, 4.691, 25.721], [5.566, 6.351, 15.154], [8.533, 6.136, 24.191], [1.479, 0.978, 22.088], [3.204, 1.009, 19.745], [6.796, 7.132, 21.344], [6.628, 0.685, 17.256], [5.059, 1.136, 22.027], [6.776, 2.3, 23.715], [0.605, 7.016, 18.093], [1.521, 2.247, 25.658], [5.076, 6.223, 22.13], [3.276, 3.543, 25.297], [1.504, 3.332, 20.957], [6.778, 3.55, 25.301], [0.595, 5.931, 19.701], [5.031, 9.941, 25.718], [3.577, 7.706, 21.636], [10.275, 7.543, 23.7], [3.109, 1.974, 21.501], [8.359, 0.859, 22.096], [7.421, 5.886, 15.756], [2.157, 9.705, 19.032], [4.614, 7.497, 18.148], [6.781, 10.27, 23.904], [8.534, 9.948, 25.715], [6.704, 10.337, 21.542], [3.281, 5.014, 23.906], [2.19, 8.939, 20.927], [2.419, 4.985, 20.375], [10.277, 10.269, 23.894], [3.607, 6.706, 19.819], [3.276, 2.293, 23.71], [9.242, 7.196, 17.492], [5.031, 0.884, 24.195], [10.281, 8.796, 25.284], [1.528, 0.881, 24.183], [10.27, 2.297, 23.704], [6.687, 0.591, 19.734], [2.701, 4.274, 18.357], [8.518, 6.356, 22.084], [8.529, 2.255, 25.667], [5.031, 6.132, 24.194], [2.77, 3.802, 15.903], [3.282, 8.795, 25.288], [6.791, 7.548, 23.709], [3.284, 7.541, 23.705], [3.283, 10.266, 23.897], [5.025, 4.693, 25.726], [5.923, 5.427, 13.288], [7.993, 8.8, 20.94], [1.53, 7.5, 25.653], [5.336, 8.763, 21.517], [4.909, 0.864, 18.477], [4.464, 3.649, 17.114], [8.54, 7.504, 25.666], [6.78, 5.02, 23.912], [3.986, 3.784, 21.036], [8.529, 0.888, 24.189], [1.53, 6.127, 24.187], [7.64, 2.158, 18.359], [5.024, 2.25, 25.671], [4.185, 9.471, 18.589], [5.036, 7.5, 25.664], [8.53, 4.698, 25.722], [10.28, 5.014, 23.901], [5.651, 2.91, 18.726], [6.786, 8.798, 25.294], [10.276, 3.544, 25.293], [1.532, 9.941, 25.708], [1.018, 5.575, 16.77], [5.156, 5.669, 17.327], [7.786, 9.069, 16.201], [6.499, 7.941, 14.118], [9.317, 9.737, 14.009], [6.268, 3.676, 21.419], [0.753, 2.932, 11.649], [8.19, 9.316, 18.324], [7.927, 3.438, 16.938], [3.834, 4.008, 13.61], [6.072, 7.55, 11.995], [0.729, 6.975, 14.056], [1.409, 10.341, 14.047], [7.994, 6.643, 11.397], [5.402, 3.915, 15.372], [4.131, 1.685, 16.924], [2.295, 8.073, 17.617], [2.62, 8.149, 15.072], [6.782, 5.496, 20.22], [8.892, 7.575, 14.925], [8.205, 3.119, 20.037], [7.755, 3.751, 14.577], [9.687, 4.986, 14.702], [10.071, 2.196, 21.242], [6.354, 10.22, 14.868], [6.54, 9.976, 11.998], [10.364, 7.749, 21.362], [7.62, 5.527, 18.063], [9.447, 1.14, 18.301], [2.787, 1.765, 12.71]]}, "structure_after_r2SCAN": {"cell_angstrom": [10.5, 10.5, 31.0], "elements": "Si O Si O O O O O O Si O O O O Si Si O Si O Si O O O O Si O Si Si O O Si O O Si Si Si O O O Si O Si O O O Si Si Si Si O O O O O O O O O O O Si Si O O Si O O Si O O O O O O O Hf Hf O O Hf O O O Hf O O Hf O Hf O O Hf O Hf O O Hf Hf O O Hf O O Hf O O O O Hf Hf Hf O O O O O Hf O Hf O O O O O O O O Hf Hf O O O Hf Hf Hf O O O O O O Hf Hf O O O O O O Pm Pm Pm O Pm Pm O O O O O O Pm O Pm O Pm O Pm Pm O Pm Pm O O", "tags": "000101000011010100011110011110011111011001010010000110010001110111100011112121111121212121212111112212112121222211122122222112111221221212221222111111111111111111111111111111", "positions_angstrom": [[9.522, 5.212, 6.497], [1.116, 10.161, 7.707], [8.882, 2.516, 6.49], [1.62, 8.456, 9.7], [2.77, 6.05, 5.664], [1.745, 0.213, 17.232], [8.828, 3.955, 5.713], [6.67, 3.954, 9.063], [2.35, 8.626, 5.782], [1.227, 9.735, 6.118], [10.209, 1.763, 13.23], [6.866, 7.525, 18.399], [7.623, 1.512, 6.223], [4.258, 8.416, 10.056], [9.323, 7.994, 6.436], [3.351, 4.438, 9.27], [2.025, 3.406, 5.402], [4.542, 7.228, 8.947], [2.175, 1.933, 7.453], [2.85, 9.318, 10.29], [8.463, 1.091, 10.705], [0.218, 1.204, 9.408], [10.191, 0.834, 15.652], [5.944, 7.46, 8.129], [6.15, 8.318, 6.749], [2.727, 9.595, 11.846], [2.169, 3.865, 16.641], [0.056, 8.105, 9.412], [2.832, 0.307, 9.552], [8.635, 5.38, 7.864], [1.447, 2.0, 5.995], [3.79, 6.015, 14.383], [6.14, 2.079, 10.996], [0.692, 5.279, 13.652], [9.51, 5.755, 11.101], [0.532, 1.218, 16.99], [1.71, 0.561, 5.274], [4.288, 3.146, 9.538], [4.077, 9.99, 13.969], [3.375, 7.465, 6.233], [9.518, 6.581, 5.654], [7.115, 0.917, 11.717], [7.717, 8.217, 6.329], [4.335, 5.778, 9.599], [3.365, 7.484, 7.858], [2.111, 4.739, 6.378], [10.421, 0.38, 14.063], [8.258, 4.146, 8.84], [6.875, 0.624, 7.389], [3.033, 4.495, 7.674], [9.944, 7.774, 7.943], [7.272, 1.392, 13.26], [5.076, 7.921, 15.744], [5.924, 9.937, 6.841], [8.842, 2.826, 8.088], [9.669, 9.337, 9.979], [4.935, 7.755, 5.777], [0.576, 4.932, 6.876], [10.242, 9.147, 5.748], [10.363, 6.706, 10.142], [9.194, 0.31, 9.511], [5.797, 2.645, 9.529], [5.98, 1.523, 8.381], [10.514, 5.009, 12.104], [2.9, 0.183, 13.113], [8.951, 4.444, 10.265], [1.868, 4.218, 13.349], [1.67, 0.915, 8.605], [10.326, 1.927, 6.118], [8.086, 10.448, 8.234], [2.107, 4.229, 10.214], [1.012, 2.767, 16.944], [0.566, 8.558, 18.701], [2.352, 6.061, 21.46], [2.006, 4.486, 25.18], [5.806, 6.27, 14.625], [9.011, 5.931, 23.65], [1.944, 0.755, 21.551], [3.627, 0.797, 19.216], [7.285, 6.883, 20.724], [7.248, 0.51, 16.873], [5.536, 0.91, 21.48], [7.254, 2.096, 23.174], [0.953, 6.789, 17.575], [1.999, 2.043, 25.117], [5.585, 5.96, 21.573], [3.754, 3.339, 24.756], [1.92, 3.089, 20.404], [7.256, 3.346, 24.761], [1.019, 5.759, 19.216], [5.509, 9.737, 25.177], [4.037, 7.488, 21.11], [10.752, 7.338, 23.159], [3.563, 1.766, 20.978], [8.902, 0.514, 21.586], [7.655, 5.648, 15.073], [2.541, 9.481, 18.576], [5.029, 7.289, 17.682], [7.259, 10.066, 23.363], [9.012, 9.743, 25.174], [7.205, 10.066, 21.076], [3.759, 4.81, 23.365], [2.604, 8.681, 20.444], [2.847, 4.742, 19.893], [10.755, 10.065, 23.353], [4.037, 6.479, 19.308], [3.754, 2.088, 23.169], [9.617, 7.006, 16.932], [5.509, 0.68, 23.654], [10.759, 8.592, 24.743], [2.006, 0.677, 23.642], [10.747, 2.092, 23.163], [7.134, 0.263, 19.244], [3.226, 3.992, 17.914], [8.984, 6.127, 21.532], [9.007, 2.05, 25.126], [5.509, 5.928, 23.653], [3.244, 3.397, 15.52], [3.76, 8.591, 24.747], [7.269, 7.344, 23.168], [3.762, 7.337, 23.164], [3.761, 10.062, 23.356], [5.503, 4.489, 25.185], [5.644, 5.667, 12.648], [8.488, 8.546, 20.37], [2.008, 7.295, 25.112], [5.804, 8.513, 20.996], [5.373, 0.609, 18.084], [4.981, 3.376, 16.625], [9.018, 7.3, 25.125], [7.258, 4.816, 23.371], [4.404, 3.593, 20.576], [9.006, 0.684, 23.648], [2.008, 5.923, 23.646], [8.052, 1.984, 18.136], [5.502, 2.046, 25.13], [4.569, 9.238, 18.139], [5.514, 7.296, 25.123], [9.008, 4.494, 25.181], [10.757, 4.81, 23.36], [6.026, 2.628, 18.373], [7.264, 8.593, 24.753], [10.754, 3.34, 24.752], [2.01, 9.737, 25.167], [1.518, 5.296, 16.365], [5.577, 5.464, 16.847], [7.902, 8.672, 15.875], [6.689, 7.92, 13.702], [9.489, 9.639, 13.733], [6.649, 3.594, 20.984], [1.028, 2.829, 11.723], [8.62, 9.141, 17.879], [8.265, 3.342, 16.732], [4.1, 3.958, 13.312], [6.415, 7.588, 11.627], [0.951, 6.859, 13.923], [1.521, 10.383, 13.976], [8.44, 6.63, 11.883], [5.82, 3.718, 14.824], [4.848, 1.354, 16.37], [2.628, 7.89, 17.123], [2.899, 7.99, 14.783], [7.299, 5.245, 19.602], [9.037, 7.445, 14.402], [8.523, 2.773, 19.902], [8.22, 3.355, 14.482], [9.978, 4.758, 14.539], [10.516, 1.931, 20.784], [6.45, 10.031, 14.797], [6.574, 9.919, 11.602], [10.827, 7.428, 20.82], [7.913, 5.533, 17.404], [9.947, 1.045, 18.23], [2.931, 1.704, 12.564]]}, "notes_on_the_results": {"known_limit": "Where our DFT code holds a lanthanide's 4f shell in the core, it uses pslibrary's PAW files with an added f projector. That projector was set by agreement with VASP, so a repeat in VASP isn't wholly independent. "}, "run_times": ["melt and quench of 2 cells with the learned potential PET-MAD, 64 runs (174 atoms): 4,081 to 6,000 s each on 4 vCPUs (AMD EPYC).", "r²SCAN relaxation in our DFT code, 128 runs (174 atoms): 169 to 997 s each on 16 vCPUs (AMD EPYC, Intel Xeon).", "HSE06 single point in our DFT code, 4 runs (174 atoms): 548 to 1,548 s each on 16 vCPUs (AMD EPYC, Intel Xeon)."]}